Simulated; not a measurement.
{"formula": "Pd5Ge", "space_group": "C2/m", "property": "relaxed structure and formation energy", "method": {"name": "r²SCAN", "program": "dft", "known_error": "On alloys and other crystals with few anions or none in our tests, it missed measured formation enthalpies by 0.05 eV per atom and volumes by 1.5% on average. Its competing phases and elements may have used any of our builds. Put on one zero, their energies agreed within 0.13 meV per atom in nine of ten, but about one magnetic run in fifty ended in another state."}, "notes": ["The hull is built from a list of measured and predicted phases of these elements, in the same method. Most of those were relaxed by a learned potential and then loosely by DFT, which in a few left the potential's cell as it was.", "In our tests the cohesive energies of 22 transition metals missed by 0.4 eV per atom on average, and a compound carries its elements' errors in proportion.", "The states at the Fermi level are averaged over about 0.1 eV.", "A label such as Pd1 counts that element's sites, in the structure's order.", "The formation energy is relative to fcc Pd (ferromagnetic in r²SCAN, unlike the real metal; the moments lower that metal by about 10 meV per Pd atom) and diamond Ge."], "caution": "Some of these results are doubtful; see the notes after them.", "values": {"formation_energy_eV_per_atom": -0.273, "energy_above_hull_meV_per_atom": 38, "cohesive_energy_eV_per_atom": 4.34, "band_gap_eV": 0.0, "states_at_fermi_level_per_eV_per_atom": 0.54, "unenhanced_sommerfeld_coefficient_mJ_per_K2_per_mol_of_atoms": 1.28, "density_g_per_cm3": 11.21, "volume_Å3_per_atom": 14.93, "magnetic_order": "none", "dimensions_of_bonding": 3, "is_polar": false, "nearest_neighbours_Å": {"Pd–Ge": 2.45}, "neighbours": {"Pd1": "2 Ge at 2.70 Å and 10 Pd (4 at 2.74, 2 at 2.83 and 4 at 2.99 Å)", "Pd2": "1 Ge at 2.45 Å and 9 Pd at 2.68 to 2.85 Å", "Pd3": "2 Ge at 2.57 Å and 11 Pd at 2.68 to 2.99 Å", "Ge": "8 Pd (2 at 2.45, 4 at 2.57 and 2 at 2.70 Å) [cube]"}, "lowest_mixture_of_other_formulas": [{"formula": "Pd9Ge2", "space_group": "Pnma", "share_of_atoms": 0.917, "formation_energy_eV_per_atom": -0.323, "structure_is_by_analogy": true}, {"formula": "Pd", "share_of_atoms": 0.083}], "energy_above_that_mixture_meV_per_atom": 24}, "structure": {"cell": {"a": 9.028, "b": 4.262, "c": 5.405, "beta": 120.54}, "sites": [["Pd", "2a", 0, 0, 0], ["Pd", "4i", 0.309, 0, 0.6758], ["Pd", "4i", 0.3573, 0, 0.2085], ["Ge", "2c", 0, 0, 0.5]], "relaxed_in": "r²SCAN", "before_relaxation": {"source": "a calculated one from the Open Quantum Materials Database", "space_group": "C2/m", "cell": {"a": 8.607, "b": 4.001, "c": 5.549, "beta": 106.55}, "sites": [["Pd", "2a", 0, 0, 0], ["Pd", "4i", 0.3335, 0, 0.663], ["Pd", "4i", 0.3358, 0, 0.1702], ["Ge", "2c", 0, 0, 0.5]]}}, "notes_on_the_results": {"notes": ["DFT reaches this structure both by itself and after a learned potential has taken the relaxation's first steps. No distortion of lower symmetry was looked for, except any that an order of spins or orbitals brings, so the crystal may be unstable against one.", "The crystal's relaxation moved far from the starting structure.", "The crystal lies 38 meV per atom above another structure of this formula, one from the Materials Project in space group C2/m too but with its atoms arranged differently. That structure has a formation energy of −0.310 eV per atom and 14.9 Å³ per atom, and is listed with 12 atoms in its primitive cell. On its own mesh of k-points, that structure's gap is zero in r²SCAN.", "No lower state came from starting with parallel spins."]}, "run_times": {"relaxation_and_ground_state": ["The learned potential PET-MAD, first guess at the structure, which DFT may not use (6 atoms): 15 s on 4 vCPUs (AMD EPYC).", "r²SCAN single point, 6 runs (6 atoms): from 9 s (384 k-points, light settings) to 20 s (972 k-points) on 4 vCPUs (AMD EPYC), summing to 80 s.", "r²SCAN relaxation, 2 runs (6 atoms): 12 s (420 k-points, 7 steps) and 13 s (972 k-points, 4 steps) on 16 vCPUs (AMD EPYC).", "r²SCAN relaxation, 2 runs (6 atoms, 180 k-points): 11 s (3 steps) and 18 s (8 steps) on 4 vCPUs (AMD EPYC).", "r²SCAN single point with band energies (6 atoms, 480 k-points, bands at 614 k-points): 13 s on 16 vCPUs (AMD EPYC).", "Together these used 18 vCPU-minutes."]}}